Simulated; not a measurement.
{"formula": "YRhSi", "space_group": "P2_1/c", "property": "relaxed structure and formation energy", "method": {"name": "r²SCAN", "program": "dft", "known_error": "On alloys and other crystals with few anions or none in our tests, it missed measured formation enthalpies by 0.05 eV per atom and volumes by 1.5% on average. Its competing phases and elements may have used any of our builds. Put on one zero, their energies agreed within 0.13 meV per atom in nine of ten, but about one magnetic run in fifty ended in another state."}, "notes": ["A learned potential took the relaxation's first steps, and DFT finished it. No distortion of lower symmetry was looked for, except any that an order of spins or orbitals brings, so the crystal may be unstable against one.", "The hull is built from a list of measured and predicted phases of these elements, in the same method. Most of those were relaxed by a learned potential and then loosely by DFT, which in a few left the potential's cell as it was.", "In our tests the cohesive energies of 22 transition metals missed by 0.4 eV per atom on average, and a compound carries its elements' errors in proportion.", "The states at the Fermi level are averaged over about 0.1 eV.", "The formation energy is relative to hcp Y (ferromagnetic in r²SCAN, unlike the real metal; the moments lower that metal by about 40 meV per Y atom), fcc Rh and diamond Si."], "structure": {"cell": {"a": 5.769, "b": 5.525, "c": 7.671, "beta": 114.49}, "sites": [["Y", "4e", 0.2045, 0.1332, 0.3808], ["Rh", "4e", 0.3861, 0.6041, 0.3021], ["Si", "4e", 0.2258, 0.6295, 0.5404]], "relaxed_in": "r²SCAN", "before_relaxation": {"source": "a calculated one from the Alexandria database", "space_group": "P2_1/c", "cell": {"a": 5.774, "b": 5.525, "c": 7.695, "beta": 114.32}, "sites": [["Y", "4e", 0.2038, 0.1289, 0.3817], ["Rh", "4e", 0.3874, 0.6047, 0.3003], ["Si", "4e", 0.2187, 0.6258, 0.5373]]}}, "values": {"formation_energy_eV_per_atom": -1.094, "energy_above_hull_meV_per_atom": 17, "cohesive_energy_eV_per_atom": 5.84, "band_gap_eV": 0.0, "states_at_fermi_level_per_eV_per_atom": 0.39, "unenhanced_sommerfeld_coefficient_mJ_per_K2_per_mol_of_atoms": 0.92, "density_g_per_cm3": 6.57, "volume_Å3_per_atom": 18.54, "magnetic_order": "none", "dimensions_of_bonding": 3, "is_polar": false, "nearest_neighbours_Å": {"Rh–Si": 2.35, "Y–Rh": 2.96}, "neighbours": {"Y": "6 Rh at 2.96 to 3.25 Å, 6 Si at 2.98 to 3.35 Å and 3 Y (1 at 3.46 and 2 at 3.65 Å)", "Rh": "3 Si (1 at 2.35, 1 at 2.37 and 1 at 2.43 Å), 6 Y at 2.96 to 3.25 Å and 1 Rh at 2.99 Å", "Si": "3 Rh (1 at 2.35, 1 at 2.37 and 1 at 2.43 Å), 1 Si at 2.81 Å and 6 Y at 2.98 to 3.35 Å"}, "lowest_mixture_of_other_formulas": [{"formula": "Y4Rh4Si3", "space_group": "C2/c", "share_of_atoms": 0.524, "formation_energy_eV_per_atom": -1.093, "structure_is_by_analogy": true}, {"formula": "Y2RhSi2", "space_group": "C2/m", "share_of_atoms": 0.238, "formation_energy_eV_per_atom": -1.035, "structure_is_from": "the Materials Project"}, {"formula": "YRh2Si2", "space_group": "I4/mmm", "share_of_atoms": 0.238, "formation_energy_eV_per_atom": -1.194, "structure_is_from": "the Materials Project"}], "energy_above_that_mixture_meV_per_atom": 9}, "notes_on_the_results": {"notes": ["The crystal lies 17 meV per atom above another structure of this formula, one from the Materials Project in space group Pnma. That structure has a formation energy of −1.111 eV per atom and 18.0 Å³ per atom, and is listed with 12 atoms in its primitive cell. On its own mesh of k-points, that structure's gap is zero in r²SCAN. The Materials Project or the COD lists a sample in that space group.", "No lower state came from starting with parallel or opposed spins."]}, "run_times": {"relaxation_and_ground_state": ["The learned potential PET-MAD, first guess at the structure, which DFT may not use (12 atoms): 9 s on 4 vCPUs (Intel Xeon).", "r²SCAN single point, 3 runs (12 atoms): from 17 s (48 k-points, spin-polarised) to 26 s (160 k-points, light settings) on 4 vCPUs (Intel Xeon), summing to 67 s.", "r²SCAN single point, 9 runs: from 7 s (12 atoms, 160 k-points, spin-polarised, light settings) to 18 s (24 atoms, 80 k-points, spin-polarised, light settings) on 16 vCPUs, summing to 1.9 min.", "r²SCAN relaxation (12 atoms, 180 k-points, 6 steps): 13 s on 16 vCPUs (AMD EPYC).", "r²SCAN single point with band energies (12 atoms, 200 k-points, bands at 299 k-points): 17 s on 16 vCPUs (AMD EPYC).", "Together these used 43 vCPU-minutes."]}}